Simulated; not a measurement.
{"formula": "HfV2", "space_group": "Fd-3m", "property": "sound speeds, the Debye temperature, and rough estimates of the thermal conductivity", "method": {"name": "Christoffel's equation for sound, starting from the crystal as relaxed in revPBE", "program": "dft", "run_in": "revPBE", "by_quantity": ["Debye temperature, longitudinal speed of sound, transverse speed of sound: revPBE, from the elastic constants"], "in_general": "The elastic constants, from strained cells in the ground state's own method, give the speeds and the Debye temperature. Cahill's model gives the conductivity of a glass, and Slack's formula a rough one for the crystal, with no scattering calculated and the anharmonicity guessed from Poisson's ratio. In our test on 51 measured crystals, with r²SCAN's elastic constants, Slack's was typically off by a factor of 2.6, either way. The ground state's own program gives the stresses. Our own scripts fit the elastic constants to them, and apply the published formulas.", "as_run": ["The magnetic state is fragile: under strains of about 2%, at least one cell lost over half of its moment, doubled it or changed its pattern of moments."]}, "values": {"longitudinal_sound_speed_of_a_polycrystal_in_km/s": 3.85, "shear_sound_speed_of_a_polycrystal_in_km/s": 0.89, "Debye_mean_of_the_sound_speeds_in_km/s": 1.02, "highest_sound_speed_in_any_direction_in_km/s": 3.85, "lowest_sound_speed_in_any_direction_in_km/s": 0.87, "acoustic_impedance_of_a_polycrystal_in_MRayl": 35.9, "Debye_temperature_from_the_elastic_constants_in_K": 119, "least_lattice_thermal_conductivity_at_300_K_by_Cahill's_model_in_W/(m_K)": 0.45, "lattice_thermal_conductivity_at_300_K_by_Slack's_formula_in_W/(m_K)": null}, "structure": {"origin_choice": 2, "cell": {"a": 7.365}, "sites": [["Hf", "8a", 0.125, 0.125, 0.125], ["V", "16d", 0.5, 0.5, 0.5]], "relaxed_in": "revPBE", "starting_structure": "a measured one from the Crystallography Open Database"}, "notes_on_the_results": {"notes": ["Sound, from the elastic constants by the DFT code's revPBE: in a polycrystal 3.85 km/s lengthwise and 0.89 in shear, from a bulk modulus of 128 GPa, a shear modulus of 7.4 GPa and a density of 9.32 g/cm³. Its acoustic impedance is 35.9 MRayl.", "The three waves' speeds in km/s are 3.84, 0.91 and 0.91 along a. Over all directions they range from 0.87 to 3.85.", "Debye temperature: 119 K, from a mean speed of 1.02 km/s, which is over the single crystal's directions and weights the slowest waves most.", "Cahill's model gives 0.45 W/(m K) at 300 K for the conductivity that its lattice would have as a glass, which is roughly the least that it could have.", "In revPBE it is a metal, whose electrons carry and scatter heat, so Slack's estimate is left out.", "Elastic constants in GPa (atoms relaxed under strains of about 1%): C₁₁ = 138, C₁₂ = 124, C₄₄ = 7.7.", "The magnetic state is fragile: under strains of about 2%, at least one cell lost over half of its moment, doubled it or changed its pattern of moments. The cells that give the constants keep that state, with 85% to 103% of the unstrained cell's absolute moment. So the constants hold only for small strains.", "A metal's strains are usually 2%, and under smaller ones its constants can depend more on the k-mesh.", "The run times, inputs and messages also cover cells under larger strains, which were set aside."]}, "run_times": {"this_calculation": ["revPBE relaxation in a fixed cell for the elastic constants, 4 runs (6 atoms, 13×13×13 k-mesh, spin-polarised): from 22 s (1 step) to 4.8 min (3 steps) on 16 vCPUs (Intel Xeon), summing to 8.4 min.", "revPBE relaxation in a fixed cell for the elastic constants, 2 runs (6 atoms, 13×13×13 k-mesh, spin-polarised, 3 steps): 6.1 to 6.9 min each on 4 vCPUs (Intel Xeon).", "Together these used 3.1 vCPU-hours."]}}